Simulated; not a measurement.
{"fragment": "CH3CHCHC", "formula": "C4H5", "face": "C49-TiSi₂(021)", "about": "Part of a network of reactions for the thermal atomic layer deposition of TiSi2 on itself. The slab was cut from the crystal at rev-vdW-DF2's lattice (a = 3.537, b = 13.585, c = 3.572 Å), and is 8.6 Å thick, with its lowest 56% of atoms held and Si outermost. In rev-vdW-DF2 it had the lowest surface energy, by only 0.1%, of 34 endings of 9 low-index faces that aren't polar, each in its smallest cell, at chemical potentials midway between those of the film's equilibria with its two neighbouring solids. In rev-vdW-DF2's tests of this slab with Cl, CO and an adatom, a finer k-mesh than the energies' moved an energy of adsorption by up to 0.010 eV (0.7%), a wider cell (where the site was the same) by 0.01 eV (0.8%), and more held layers by 0.04 eV (3.3%), where the percentages are of those energies' mean size. By rev-vdW-DF2's static energies this ending would take up more Si even at the film's Si-poor limit, so a lone fragment here binds to a face that would probably be partly covered. The solid TiSi2 of a cycle's reactions is the usual form, against which this one's static energy is -0.015 eV an atom in rev-vdW-DF2. The film is taken to be this form of the crystal, though it may grow in another, or be amorphous.", "method": "Plane-wave PAW DFT. rev-vdW-DF2 made the structures and vibrations, from starts that learned potentials proposed, and r²SCAN+rVV10, optB88-vdW and RPBE are single points on those structures. optB88-vdW is close kin to rev-vdW-DF2, so their agreement shows little, and RPBE has no dispersion, so it binds large fragments too weakly. A star marks what is adsorbed. Each fragment is alone in its cell on a clean face, where a film that grows is crowded and rough. Energies are electronic, with no zero-point energy unless they say so. The slab is Ti30Si60, with its lowest 50 atoms held, in a cell of 1.36 nm² by 25 Å, with a dipole correction. Its k-mesh is 2×2 shifted for structures and 3×3 for energies, which are extrapolated from a Gaussian smearing of 0.2 eV. Each energy had a search for lower electronic states. rev-vdW-DF2's also tested for a magnet, and the other methods have spin only where it found one. Free molecules and solids were relaxed in rev-vdW-DF2 too, in cells and meshes of their own, and each method has one cutoff for them and the slab. Atoms count as bonded within 1.22 times the sum of their covalent radii plus 0.1 Å, and hollows of different stacking aren't told apart. Wavenumbers are with the slab held still, so by the reduced mass the stretch of a bond to one of its atoms is too low, by up to about half where that atom is much the lighter.", "search": "The learned potential PET-MAD relaxed 112 starts, which were made by docking it at random sites. It then tried 64 changes to the lowest. Another learned potential relaxed 144 more starts. DFT relaxed 5 of the proposed structures.", "known_errors": ["Against 9 binding energies of H, O and small molecules on Ru, Rh and Ir, derived from measurements, the mean absolute error was 0.33 eV (29% of the mean size) in rev-vdW-DF2, 0.49 (43%) in r²SCAN+rVV10, 0.33 (29%) in optB88-vdW and 0.29 (25%) in RPBE. In rev-vdW-DF2, all of them were too strong. RPBE's error is mostly that of NH₃ and two alkanes, which it binds too weakly or not at all. In rev-vdW-DF2, 7 differences between them of over 0.2 eV (0.61 on average) were 25% off, and 100% had the right sign. So rev-vdW-DF2 missed our pass mark (0.2 eV and 25%, with differences under 50% off and 85% right in sign). Trends between faces are barely tested. No measured case had a halogen, a precursor or a large ligand, or was on Mo or a compound.", "A random 75 early fragments were searched again, about three times as hard and from another seed. In rev-vdW-DF2 that found a state over 0.1 eV lower (3% of a mean formation energy) in 6 of them, by at most 0.8 eV. The larger ones among them had had about 50 to 65 starts on PET-MAD, where later ones have 112."], "first_starts_that_became_something_else_on_PET-MAD": {"cyclo[CCH(CH3)CH]*": 1}, "formation_energy_eV": {"reaction": "4 CH4(g) → CH3CHCHC* + 5.5 H2(g)", "rev-vdW-DF2": 3.38, "r²SCAN+rVV10": 3.85, "optB88-vdW": 3.37, "RPBE": 4.77, "range": "1.40 eV, 36% of their mean size (0.48 eV without RPBE)", "signs": "agree"}, "in_rev-vdW-DF2": {"bonded": "C to 1 Si and 2 Ti; C to 1 Ti; C to 1 Si", "bonds_to_the_slab_Å": {"C1–Si(s)": [1.87], "C1–Ti(s)": [2.19, 2.31], "C2–Ti(s)": [2.49], "C4–Si(s)": [1.96]}, "own_bonds_Å": {"C1–C2": 1.38, "C2–H3": 1.1, "C2–C4": 1.5, "C4–H5": 1.11, "C4–C6": 1.53, "C6–H7": 1.1, "C6–H8": 1.1, "C6–H9": 1.1}, "bader_charge_e": -1.77, "bader_charges_e": {"C1": -1.19, "C2": -0.12, "H3": 0.03, "C4": -0.55, "H5": 0.03, "C6": 0.03, "H7": 0.0, "H8": 0.0, "H9": 0.0}, "work_function_eV": {"clean": 4.95, "with_it": 4.64}, "d_band_centre_of_the_bonded_atoms_when_clean_eV": 1.01, "largest_move_of_a_slab_atom_Å": 0.27, "poses_and_their_eV_above_it_on_the_structures_mesh": [["C to 1 Si and 2 Ti; C to 1 Ti; C to 1 Si", 0.0], ["C to 1 Si and 2 Ti; C to 1 Ti; C to 1 Si", 0.1], ["C to 2 Si and 1 Ti; C to 1 Ti; C to 1 Si", 0.23], ["C to 1 Si and 2 Ti; C to 1 Si", 0.27], ["C to 1 Si and 2 Ti; C to 1 Si", 0.29]], "structure_Å": "C1 0.00 0.00 0.47; C2 0.35 -1.10 1.23; H3 1.25 -1.05 1.87; C4 -0.42 -2.38 1.38; H5 -1.48 -2.14 1.58; C6 0.14 -3.30 2.46; H7 1.18 -3.58 2.25; H8 -0.45 -4.23 2.54; H9 0.12 -2.80 3.44; Ti(s) -1.36 0.97 -0.96; Ti(s) 1.25 -1.16 -1.10; Si(s) 1.17 1.41 0.10; Si(s) -0.55 -3.25 -0.38"}, "run_times": ["a search for a fragment's poses with the learned potential PET-MAD (99 atoms): 673 s on 16 vCPUs (Intel Xeon).", "relaxations with a learned potential, and not DFT (99 atoms): 21 s on one shared H100.", "rev-vdW-DF2 relaxation of a slab, 6 runs (90 to 99 atoms): 52 to 211 s each on 16 vCPUs (AMD EPYC, Intel Xeon).", "rev-vdW-DF2 single point on a slab, with a search for lower electronic states, 3 runs (90 to 99 atoms): 31 to 622 s each on 16 vCPUs (AMD EPYC, Intel Xeon).", "r²SCAN+rVV10 single point on a slab, with a search for lower electronic states, 2 runs (90 to 99 atoms): 119 to 351 s each on 16 vCPUs (AMD EPYC, Intel Xeon).", "optB88-vdW single point on a slab, with a search for lower electronic states, 2 runs (90 to 99 atoms): 33 to 132 s each on 16 vCPUs (AMD EPYC, Intel Xeon).", "RPBE single point on a slab, with a search for lower electronic states, 2 runs (90 to 99 atoms): 44 to 121 s each on 16 vCPUs (AMD EPYC, Intel Xeon).", "rev-vdW-DF2 force constants of an adsorbate by finite differences in the DFT code, 2 runs (99 atoms): 390 to 596 s each on 16 vCPUs (AMD EPYC)."]}